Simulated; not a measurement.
{"formula": "Bi4Ti3O12", "space_group": "I4/mmm", "property": "dielectric response", "method": {"name": "r²SCAN perturbation theory, at 0 K", "program": "dft"}, "notes": ["The indices and the reflectance, at normal incidence, hold well below the gap and above the vibrations, and the polarisability is by Clausius and Mossotti's relation. A single permittivity is a mean over directions, and the single index and the reflectance follow from the mean electronic permittivity. The principal indices are listed lowest first, and the birefringence is their spread.", "Tensors have x along a and y in the plane of a and b, and a Born tensor is that of the atom at its site's listed position, with a row for each direction of the field. An element's sites are numbered in the structure's order.", "The listed frequencies are harmonic, at Γ and transverse, with each degenerate set given once, and a negative one is imaginary. Stability away from Γ wasn't calculated.", "The remaining notes are on the crystal's structure and ground state.", "The gap in r²SCAN is typically 20 to 30% too narrow, by our tests.", "With spin–orbit coupling a gap in r²SCAN is usually too narrow, so it needn't be nearer the real one than the gap without."], "caution": "Some of these results are doubtful; see the notes after them.", "structure": {"cell": {"a": 3.811, "c": 32.764}, "sites": [["Bi", "4e", 0, 0, 0.2886], ["Bi", "4e", 0, 0, 0.4332], ["Ti", "2a", 0, 0, 0], ["Ti", "4e", 0, 0, 0.128], ["O", "4c", 0, 0.5, 0], ["O", "4d", 0, 0.5, 0.25], ["O", "4e", 0, 0, 0.0598], ["O", "4e", 0, 0, 0.1822], ["O", "8g", 0, 0.5, 0.1156]], "relaxed_in": "r²SCAN", "starting_structure": "a calculated one from the Materials Project"}, "values": {"static_permittivity": null, "electronic_permittivity": 6.94, "ionic_permittivity": null, "refractive_index": 2.63, "principal_refractive_indices": [2.534, 2.682, 2.682], "birefringence": 0.148, "reflectance_below_the_gap": 0.202, "electronic_polarisability_Å3_per_formula_unit": 37.7, "static_permittivity_tensor": null, "electronic_permittivity_tensor": [[7.19, 0, 0], [0, 7.19, 0], [0, 0, 6.42]], "born_charges_e": [{"site": "Bi1", "mean": 4.9, "tensor": [[5.12, 0, 0], [0, 5.12, 0], [0, 0, 4.46]]}, {"site": "Bi2", "mean": 5.49, "tensor": [[5.98, 0, 0], [0, 5.98, 0], [0, 0, 4.51]]}, {"site": "Ti1", "mean": 6.52, "tensor": [[7.15, 0, 0], [0, 7.15, 0], [0, 0, 5.25]]}, {"site": "Ti2", "mean": 5.88, "tensor": [[5.73, 0, 0], [0, 5.73, 0], [0, 0, 6.2]]}, {"site": "O1", "mean": -3.53, "tensor": [[-2.41, 0, 0], [0, -6.0, 0], [0, 0, -2.18]]}, {"site": "O2", "mean": -2.99, "tensor": [[-3.08, 0, 0], [0, -3.08, 0], [0, 0, -2.82]]}, {"site": "O3", "mean": -3.47, "tensor": [[-3.33, 0, 0], [0, -3.33, 0], [0, 0, -3.73]]}, {"site": "O4", "mean": -3.05, "tensor": [[-2.19, 0, 0], [0, -2.19, 0], [0, 0, -4.77]]}, {"site": "O5", "mean": -3.24, "tensor": [[-2.7, 0, 0], [0, -4.89, 0], [0, 0, -2.14]]}], "infrared_active_frequencies_cm-1": [-173, -41, 51, 100, 128, 139, 150, 204, 207, 236, 330, 331, 448, 511, 589, 603, 603, 784], "permittivity_that_each_adds": null, "other_optical_frequencies_cm-1": [-117, 27, 83, 89, 139, 164, 184, 209, 231, 259, 286, 286, 423, 480, 490, 592, 644, 833], "highest_polar_longitudinal_frequency_cm-1": 834}, "measured": ["Measured on Bi4Ti3O12 (phase not stated): refractive index 2.6725 (at 589 nm).", "Measured on Bi4Ti3O12 (phase not stated): refractive index 2.59 (single crystal)."], "ground_state": {"method": "r²SCAN", "program": "dft", "energy_above_hull_meV_per_atom": 58, "magnetic_order": "none"}, "notes_on_the_results": {"notes": ["The static permittivity is too unsure to count as a result. A vibration at Γ is imaginary, at 173i cm⁻¹, so in r²SCAN the crystal would distort, unless zero-point motion or heat holds it. The ions' response holds only at a minimum. Moving the atoms along the vibration at 173i cm⁻¹ would lower the space group to Imm2 or Fmm2, or further, depending on how its components are combined. From the electrons and the real vibrations alone, the static permittivity would be 33.1 in the plane of a and b and 71.7 along c, with a mean of 46.0.", "The lowest optical vibration's kinetic energy is 72% O and 27% Bi, and the highest one's 74% O and 26% Ti.", "By site, the lowest vibration's kinetic energy is 35% O3, 27% Bi2, 20% O1 and 16% O5.", "The structure's symmetry forbids piezoelectricity.", "The remaining notes are on the crystal's structure and ground state.", "The crystal lies 58 meV per atom above another structure of this formula, one from the Materials Project in space group Pc."], "on_the_method": {"known_error": "In our tests of r²SCAN on salts of Pb or Bi, without spin–orbit coupling, no electronic permittivity under 10 was compared with a measurement."}}, "run_times": {"this_property": ["r²SCAN DFPT Γ-point phonons, permittivity and Born charges with their ground state (19 atoms, 81 k-points, 400-point k-mesh for the field's response in a reduced basis): 27 min on 16 vCPUs (Intel Xeon)."]}}